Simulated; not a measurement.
{"formula": "La2ZnIn", "space_group": "P4/mmm", "property": "plasma frequency and Fermi velocity", "method": {"name": "r²SCAN", "program": "The DFT code and BoltzTraP2 26.3.1", "known_error": "In our tests on 28 metals, its plasma frequencies missed the measured ones by 13% in the median and were mostly too high, most of all in the magnets Fe and FeSn, at 1.7 and 2.6 times the measured."}, "notes": ["BoltzTraP2 interpolated the bands from 405 irreducible k-points. The sums over the Fermi surface are at 300 K, without spin–orbit coupling. The plasma frequency is Drude's, unscreened. All electrons are taken to have one mean free path λ, which isn't calculated. Correlations that make electrons heavier are left out."], "caution": "The crystal's structure or ground state is in some doubt; see the notes after the results.", "structure": {"cell": {"a": 3.836, "c": 7.798}, "sites": [["La", "2g", 0, 0, 0.229], ["Zn", "1c", 0.5, 0.5, 0], ["In", "1d", 0.5, 0.5, 0.5]], "relaxed_in": "r²SCAN", "starting_structure": "a calculated one, made by putting other elements into a structure from the Materials Project or the Crystallography Open Database and relaxing it with the learned potential PET-OMat"}, "values": {"plasma_frequency_eV": 3.28, "rms_fermi_velocity_1e5_m_per_s": 3.83, "resistivity_times_mean_free_path_1e-16_ohm_m2": 21.7, "lowest_plasma_frequency_eV": 3.16, "highest_plasma_frequency_eV": 3.5, "resistivity_times_mean_free_path_along_best_axis_1e-16_ohm_m2": 19.8, "resistivity_times_mean_free_path_along_worst_axis_1e-16_ohm_m2": 22.7}, "ground_state": {"method": "r²SCAN", "program": "dft", "energy_above_hull_meV_per_atom": 21, "magnetic_order": "none"}, "notes_on_the_results": {"notes": ["The plasma frequency is 3.16 eV in the ab plane and 3.50 along c, with a root mean square of 3.28. On their own k-mesh, these sums have 0.80 states per eV and atom at the Fermi level.", "The resistivity times λ is 22.7 × 10⁻¹⁶ Ω m² in the ab plane and 19.8 along c, with a harmonic mean of 21.7.", "The remaining notes are on the crystal's structure and ground state.", "Learned potentials relaxed some other structures of this formula and put them higher, and DFT didn't calculate them, so one may still be lower."]}, "run_times": {"this_property": ["r²SCAN single point with band energies, 5 runs (4 atoms, 384 k-points): from 8 s (bands at 72 k-points) to 19 s (bands at 320 k-points) on 4 vCPUs (AMD EPYC), summing to 66 s.", "BoltzTraP2, band interpolation and Boltzmann transport, 3 runs (4 atoms, 5 bands): from 8 s (72 irreducible k-points) to 9 s (405 irreducible k-points) on 4 vCPUs (AMD EPYC), summing to 26 s.", "Together these used 6.1 vCPU-minutes."]}}